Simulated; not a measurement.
{"formula": "YRhZnSi2", "space_group": "I-4m2", "property": "electric field gradients and quadrupole couplings", "method": {"name": "r²SCAN", "program": "dft", "known_error": "In our tests on 74 crystals, 83 quadrupole couplings of various elements lay typically 10% from the measured ones, and within 25% four times in five, though small ones can be far off."}, "notes": ["The gradients are for atoms at rest. Vzz is the tensor's principal value of largest size. A coupling is the size of eQVzz/h, for the isotope's tabulated quadrupole moment Q (Stone, IAEA, INDC(NDS)-0833, 2021)."], "caution": "Some of these results are doubtful; see the notes after them.", "values": {"sites": {"Y": {"Vzz_1e21_V_per_m2": 1.17, "asymmetry": 0.0}, "Rh": {"Vzz_1e21_V_per_m2": -3.61, "asymmetry": 0.0}, "Zn": {"Vzz_1e21_V_per_m2": 0.67, "asymmetry": 0.0, "Vzz_axis": "along c", "isotope": "67Zn", "quadrupole_coupling_size_MHz": 1.98, "highest_NQR_line_MHz": 0.594}, "Si": {"Vzz_1e21_V_per_m2": -1.09, "asymmetry": 0.77}}}, "structure": {"cell": {"a": 3.974, "c": 10.384}, "sites": [["Y", "2a", 0, 0, 0], ["Rh", "2c", 0, 0.5, 0.25], ["Zn", "2d", 0, 0.5, 0.75], ["Si", "4e", 0, 0, 0.3867]], "relaxed_in": "r²SCAN", "starting_structure": "a calculated one from the Alexandria database"}, "ground_state": {"method": "r²SCAN", "program": "dft", "energy_above_hull_meV_per_atom": 13, "magnetic_order": "none"}, "notes_on_the_results": {"notes": ["At Y, Rh and Si, a coarser mesh of k-points may change the gradient by up to a quarter, or by 0.04 × 10²¹ V/m² where it is small."]}, "run_times": {"this_property": ["r²SCAN single point with electric field gradients, 2 runs (5 atoms): 18 s (2,304 k-points) and 39 s (5,400 k-points) on 4 vCPUs (AMD EPYC)."]}}